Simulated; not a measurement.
{"formula": "SrClF", "space_group": "P4/nmm", "property": "relaxed structure and ground state", "method": {"name": "revPBE", "program": "dft", "in_general": "The crystal is relaxed with density functional theory in a plane-wave PAW code, using revPBE, a GGA functional, with spin. DFT starts from a learned potential's guess (PET-MAD or PET-OMat) where that lies near the starting structure, and from the starting structure too where the guess goes far. A few collinear magnetic orders are tried wherever a moment survives, and the relaxation keeps the starting symmetry unless such an order lowers it. All this is at 0 K, for perfectly ordered crystals, without zero-point energy, spin–orbit coupling, a Hubbard U or long-range dispersion forces."}, "structure": {"origin_choice": 2, "cell": {"a": 4.228, "c": 7.178}, "sites": [["Sr", "2c", 0.25, 0.25, 0.1989], ["Cl", "2c", 0.25, 0.25, 0.6443], ["F", "2a", 0.75, 0.25, 0]], "relaxed_in": "revPBE", "starting_structure": "a measured one from the Crystallography Open Database", "before_relaxation": {"space_group": "P4/nmm", "origin_choice": 2, "cell": {"a": 4.126, "c": 6.958}, "sites": [["Sr", "2c", 0.25, 0.25, 0.2015], ["Cl", "2c", 0.25, 0.25, 0.6429], ["F", "2a", 0.75, 0.25, 0]]}}, "values": {"volume_Å3_per_atom": 21.39, "density_g_per_cm3": 3.68, "formation_energy_eV_per_atom": -3.134, "band_gap_eV": 5.94, "least_direct_gap_eV": 5.94, "magnetic_order": "none"}, "measured": ["Measured at an unlisted temperature: a = 4.126 Å and c = 6.958 Å (Sauvage, Acta Crystallographica B, 1974; COD 9013892). The relaxed volume is 8.3% larger. In the measured cell, the relaxed fractional coordinates put every atom within 0.02 Å of its measured place."], "notes_on_the_results": {"notes": ["Relaxed SrClF: space group P4/nmm, 6 atoms in the primitive cell, 21.39 Å³ per atom, 3.68 g/cm³", "Neighbours: Sr has 4 F at 2.55 Å and 5 Cl (4 at 3.19 and 1 at 3.20 Å). Cl has 5 Sr (4 at 3.19 and 1 at 3.20 Å). F has 4 Sr at 2.55 Å.", "Formation energy: −3.134 eV per atom, from fcc Sr (space group Fm-3m, ferromagnetic in revPBE, unlike the real metal), Cl₂ molecules and F₂ molecules.", "Magnetism: no moments survive from a start with parallel spins.", "Band gap (revPBE): 5.94 eV, direct, at Γ."]}, "run_times": {"this_calculation": ["revPBE single point, 2 runs (6 atoms): 4 s (72 k-points, spin-polarised) and 5 s (294 k-points) on 4 vCPUs (Intel Xeon).", "revPBE relaxation (6 atoms, 72 k-points, 7 steps): 5 s on 4 vCPUs (Intel Xeon).", "revPBE single point with band energies, 2 runs (6 atoms, 64 k-points): 3 s (bands at 7 k-points) and 5 s (bands at 63 k-points) on 4 vCPUs (Intel Xeon).", "Together these used 88 vCPU-seconds."]}}